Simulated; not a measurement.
{"formula": "YRu4P2", "space_group": "P4_2/mnm", "property": "optical response and colour of a metal", "method": {"name": "r²SCAN", "program": "dft", "known_error": "In our tests on 21 metals, its reflectance near 633 nm missed the measured one by 4 percentage points in the median, but by 19 to 28 in copper, TiN and AuAl₂, and in an earlier test by 38 in VN."}, "notes": ["The spectrum is that of independent particles, without local fields or spin–orbit coupling. The free electrons' damping isn't calculated, but taken as 0.1 eV. The transitions between bands are smeared by 0.1 eV, and their lifetimes, which would smooth peaks and dips, are left out.", "A reflectance is a flat surface's at normal incidence, and the colour is that of its mirror reflection in daylight. They and ε are means over polarisations. The film is free-standing and has that mean ε, and the sunlight is AM1.5G. The sphere is far smaller than the wavelength, and a value for a range is a mean over photon energy.", "The lowest plasmon is taken as the first energy at which ε₁ rises through zero with an ε₂ under 2, or under 5 if that zero is sharp. The strongest peak of energy loss can lie far higher. Over 8 eV ε₁ often grazes zero, so the plasmon can be many eV wide, and another zero could have counted. Its energy hasn't been tested against measurement."], "values": {"unscreened_plasma_energy_of_free_electrons_eV": 2.9, "least_unscreened_plasma_energy_over_polarisations_eV": 2.69, "polarisation_of_plasmon_and_onset": "along c", "lowest_plasmon_eV": 20.9, "interband_onset_eV": null, "reflectance_percent": {"450 nm": 55, "550 nm": 59, "633 nm": 62, "650 nm": 62}, "permittivity_at_633_nm": {"ε1": 1.0, "ε2": 36}, "interband_ε2": {"0.5 eV": 61, "0.75 eV": 45, "1 eV": 38, "1.25 eV": 34, "1.5 eV": 33, "2 eV": 34, "3 eV": 18, "5 eV": 8.1}, "colour_CIELAB": {"L*": 82, "a*": -1, "b*": 4, "C*": 4}, "sunlight_absorbed_by_an_opaque_piece_percent": 41, "daylight_through_a_10_nm_film_percent": 15, "width_of_hyperbolic_range_eV": 0.0, "absorption_of_a_small_sphere_in_water_um2_per_um3": {"400 to 700 nm": 11, "700 to 1350 nm": 3.6}, "mean_interband_ε2_from_800_to_2500_nm": 40}, "structure": {"cell": {"a": 7.444, "c": 3.758}, "sites": [["Y", "2a", 0, 0, 0], ["Ru", "8i", 0.1642, 0.5727, 0], ["P", "4f", 0.2749, 0.2749, 0]], "relaxed_in": "r²SCAN", "starting_structure": "a calculated one from the Alexandria database"}, "ground_state": {"method": "r²SCAN", "program": "dft", "energy_above_hull_meV_per_atom": 79, "magnetic_order": "none"}, "notes_on_the_results": {"notes": ["The free electrons' plasma energy is 2.90 eV (2.7 across c and 3.3 along c). The plasmon is given for light polarised along c, where the crystal conducts best. That polarisation's ε₁ first rises through zero at 0.58 eV, but with an ε₂ of 29 that is too damped to count as a plasmon. The lowest zero that is sharp, or has little loss, is the plasmon at 20.90 eV.", "For light polarised along c, the ε₂ of the transitions between bands is already over 1 at 0.3 eV, the lowest energy that is looked at, so no onset is given. A clear window, in which it stays under 1 just above the plasmon, is looked for only where the plasmon lies under 5 eV.", "At 633 nm, depending on the polarisation, it reflects 63% across c and 60% along c, a contrast of 3 points.", "The absorption of a small sphere of it in water has no strong, clear peak between 0.5 and 5 eV, but rises to 65 μm² per μm³ by 5 eV. The sphere's plasmon needs ε₁ near −3.5 and a small ε₂.", "From 1.98 eV to 2.24 eV, ε₁ is negative for one polarisation and positive for another, and that is the widest of several such stretches. But to count as hyperbolic it has to be larger in size than ε₂ in both, and no such range is 0.05 eV wide. Within that stretch it comes nearest at 2.12 eV, where ε is −1.6 + 29i across c and 1.4 + 29i along c."]}, "run_times": {"this_property": ["r²SCAN single point with independent-particle optics (14 atoms, 256 k-points, 200 bands, k·p interpolation between the k-points): 4.9 min on 4 vCPUs (Intel Xeon)."]}}